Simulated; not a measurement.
{"formula": "Mg8Ni2In", "space_group": "C2/m", "property": "Bader charges", "method": {"name": "r²SCAN, with Bader's analysis of the density", "program": "our DFT code", "known_error": "In our tests on over 100 crystals, our DFT code's and VASP's mean charges of an element differed by 0.01 e in the median, and by about 0.3 e at most, in perchlorates, where our DFT code's match a calculation with all the electrons."}, "notes": ["Sites are numbered by element in the order of the structure's list, and are given only where an element's atoms differ by 0.05 e or more.", "A Bader charge is not an oxidation state: in a salt it's usually smaller, and in an alloy it also counts how the atoms share the space.", "Our own script averages the atoms' charges, and gives any maximum of the density on a bond between two like atoms of a non-metal or metalloid to those atoms.", "Electrons between the atoms, as in an electride, count as an atom's unless the density has a maximum there."], "values": {"mean_charges_e": {"Mg": 1.34, "Ni": -4.02, "In": -2.65}, "charges_of_unlike_sites_e": {"Mg1": 1.37, "Mg2": 1.26, "Mg3": 1.36}, "mean_basin_volumes_Å3": {"Mg": 9.1, "Ni": 48.4, "In": 51.9}}, "structure": {"cell": {"a": 7.942, "b": 11.804, "c": 4.855, "beta": 103.5}, "sites": [["Mg", "4g", 0, 0.2543, 0], ["Mg", "4i", 0.3892, 0, 0.2034], ["Mg", "8j", 0.1947, 0.134, 0.5765], ["Ni", "4h", 0, 0.3176, 0.5], ["In", "2a", 0, 0, 0]], "relaxed_in": "r²SCAN", "starting_structure": "a calculated one from the Alexandria database"}, "ground_state": {"method": "r²SCAN", "program": "our DFT code", "energy_above_hull_meV_per_atom": 69, "magnetic_order": "none"}, "run_times": {"this_property": ["Our DFT code, r²SCAN single point with Bader charges (11 atoms, 441 k-points): 28 s on 16 vCPUs (Intel Xeon)."]}}